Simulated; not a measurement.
{"formula": "Ta3Rh2Pt3", "space_group": "Immm", "property": "orbital make-up of the electronic states", "method": {"name": "r²SCAN, with Löwdin's projections of the states", "program": "our DFT code", "known_error": "In our tests on 61 crystals, our DFT code and VASP agreed within 0.05 eV on a centre and 1 point on a share nine times in ten, but another choice of orbitals often changes a share by 10 to 60% of itself, and typically moves a centre by 0.1 eV, or by 0.3 for an early metal's d and 0.7 for a metal's p."}, "notes": ["Our DFT code projects the states on free atoms' orbitals, made orthogonal by Löwdin's method, and our own script averages over energy, so counts and shares are approximate.", "A shell's centre is the mean energy of the middle 80% of its filled states, over all its element's atoms, and its marks are the means around their 10% and 90% points. Its count includes its share of the bonds, so a formally empty shell has one too.", "Energies are from the Fermi level, and states are counted down to −12 eV, or −17 for Ta 5d. A shell may have gaps between its marks, so its centre is a mean and needn't be a level. Weight in a distant band can pull a mark far out, and the centre too.", "Densities of states are of both spins, and are converged to about 5%, except beside narrow peaks and in dips. Those at the Fermi level are averaged over about 0.1 eV, so beside a steep edge they take in its tail.", "The rest of the states lies in shells that aren't named, such as most elements' outer s, or in no orbital, as between the atoms. Most metals' empty p shells aren't projected on, so their neighbours' counts and shares take in part of that weight.", "These states are calculated without spin–orbit coupling, which would split Pt 5d and Ta 5d."], "values": {"filled_shells": {"Ta 5d": {"electrons_per_atom": 3.9, "centre_eV": -2.95, "lower_mark_eV": -6.1, "upper_mark_eV": -0.4}, "Rh 4d": {"electrons_per_atom": 8.2, "centre_eV": -3.02, "lower_mark_eV": -5.4, "upper_mark_eV": -1.1}, "Pt 5d": {"electrons_per_atom": 8.8, "centre_eV": -4.25, "lower_mark_eV": -6.2, "upper_mark_eV": -1.8}}, "states_at_the_fermi_level_per_eV_per_atom": 0.6, "mean_states_per_eV_per_atom_in_ranges_from_the_fermi_level": {"−1.5 to 0 eV": 0.75, "−0.3 to 0 eV": 0.83, "0 to 0.3 eV": 0.64, "0 to 1.5 eV": 0.6}, "shares_at_the_fermi_level_percent": {"Ta 5d": 45, "Pt 5d": 22, "Rh 4d": 21, "the rest": 12}, "states_at_the_fermi_level_per_eV_per_atom_of_its_element": {"Ta 5d": 0.73, "Rh 4d": 0.5, "Pt 5d": 0.35}}, "structure": {"cell": {"a": 3.975, "b": 3.986, "c": 15.749}, "sites": [["Ta", "2a", 0, 0, 0], ["Ta", "4j", 0.5, 0, 0.136], ["Rh", "4i", 0, 0, 0.2517], ["Pt", "2c", 0.5, 0.5, 0], ["Pt", "4j", 0.5, 0, 0.3774]], "relaxed_in": "r²SCAN", "starting_structure": "a calculated one from the Alexandria database"}, "ground_state": {"method": "r²SCAN", "program": "our DFT code", "energy_above_hull_meV_per_atom": 53, "magnetic_order": "none"}, "notes_on_the_results": {"notes": ["Within 1.5 eV of the Fermi level the density of states, per eV and atom and averaged over about 0.1 eV, is highest (1.05) at −0.30 eV. Within 1.5 eV of the Fermi level it is lowest (0.43) at +0.85 eV."]}, "run_times": {"this_property": ["Our DFT code, r²SCAN single point with density of states (8 atoms, 9×9×9 k-mesh, 17×17×17 k-mesh for the density of states): 32 s on 16 vCPUs (AMD EPYC)."]}}